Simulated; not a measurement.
{"formula": "SnO", "space_group": "P2_12_12_1", "property": "infrared spectrum", "method": {"name": "r²SCAN, from the harmonic vibrations at Γ and the Born charges", "program": "dft", "known_error": "In our tests of r²SCAN on 200 measured infrared and Raman lines of 41 crystals, half of the frequencies were within 1.6% and nine in ten within 7%, soft ones worst, but no intensity was compared with a measurement."}, "notes": ["By symmetry, the optical modes are 12A, seen in Raman spectra alone; and 11B1 + 11B2 + 11B3, seen in both Raman and infrared spectra.", "Only a few kinds of bond are examined in naming a mode's motion, so it may also stretch others.", "The lines are at their harmonic, transverse frequencies. Stability away from Γ wasn't calculated. Intensities are areas, averaged over directions and for a mole of the formula as it's written. A relative one has the largest as 100, and is null where symmetry forbids the line. Brackets give the direction of the field that is absorbed. Only the main shares of the kinetic energy are given.", "The values leave out spin–orbit coupling."], "caution": "Some of these results are doubtful; see the notes after them.", "values": {"infrared_active_lines": 33, "strongest_line_cm-1": 438, "its_intensity_km_per_mol": 521, "total_intensity_km_per_mol": 2015, "highest_polar_longitudinal_frequency_cm-1": 612, "lines": [{"frequency_cm-1": 29, "symmetry": "B1 (∥ c)", "relative_intensity": 0, "raman_active": true, "kinetic_energy": "Sn 89%"}, {"frequency_cm-1": 40, "symmetry": "A", "relative_intensity": null, "raman_active": true, "kinetic_energy": "Sn 92%"}, {"frequency_cm-1": 62, "symmetry": "A", "relative_intensity": null, "raman_active": true, "kinetic_energy": "Sn 90%"}, {"frequency_cm-1": 66, "symmetry": "B2 (∥ b)", "relative_intensity": 0, "raman_active": true, "kinetic_energy": "Sn 89%"}, {"frequency_cm-1": 74, "symmetry": "B3 (∥ a)", "relative_intensity": 0, "raman_active": true, "kinetic_energy": "Sn 89%"}, {"frequency_cm-1": 83, "symmetry": "B1 (∥ c)", "relative_intensity": 0, "raman_active": true, "kinetic_energy": "Sn 89%"}, {"frequency_cm-1": 87, "symmetry": "A", "relative_intensity": null, "raman_active": true, "kinetic_energy": "Sn 70%, O 30%"}, {"frequency_cm-1": 88, "symmetry": "B2 (∥ b)", "relative_intensity": 0, "raman_active": true, "kinetic_energy": "Sn 89%"}, {"frequency_cm-1": 95, "symmetry": "B3 (∥ a)", "relative_intensity": 0, "raman_active": true, "kinetic_energy": "Sn 79%, O 21%"}, {"frequency_cm-1": 106, "symmetry": "B2 (∥ b)", "relative_intensity": 0, "raman_active": true, "kinetic_energy": "Sn 74%, O 26%"}, {"frequency_cm-1": 106, "symmetry": "A", "relative_intensity": null, "raman_active": true, "kinetic_energy": "Sn 79%, O 21%"}, {"frequency_cm-1": 114, "symmetry": "B3 (∥ a)", "relative_intensity": 0, "raman_active": true, "kinetic_energy": "Sn 96%"}, {"frequency_cm-1": 123, "symmetry": "B1 (∥ c)", "relative_intensity": 0, "raman_active": true, "kinetic_energy": "Sn 95%"}, {"frequency_cm-1": 127, "symmetry": "B3 (∥ a)", "relative_intensity": 0, "raman_active": true, "kinetic_energy": "Sn 84%, O 16%"}, {"frequency_cm-1": 142, "symmetry": "A", "relative_intensity": null, "raman_active": true, "kinetic_energy": "Sn 53%, O 47%"}, {"frequency_cm-1": 147, "symmetry": "B1 (∥ c)", "relative_intensity": 0, "raman_active": true, "kinetic_energy": "Sn 90%"}, {"frequency_cm-1": 161, "symmetry": "A", "relative_intensity": null, "raman_active": true, "kinetic_energy": "Sn 66%, O 34%"}, {"frequency_cm-1": 164, "symmetry": "B2 (∥ b)", "relative_intensity": 0, "raman_active": true, "kinetic_energy": "Sn 56%, O 44%"}, {"frequency_cm-1": 169, "symmetry": "B2 (∥ b)", "relative_intensity": 0, "raman_active": true, "kinetic_energy": "Sn 83%, O 17%"}, {"frequency_cm-1": 190, "symmetry": "A", "relative_intensity": null, "raman_active": true, "kinetic_energy": "Sn 90%"}, {"frequency_cm-1": 191, "symmetry": "B3 (∥ a)", "relative_intensity": 0, "raman_active": true, "kinetic_energy": "Sn 92%"}, {"frequency_cm-1": 200, "symmetry": "B2 (∥ b)", "relative_intensity": 0, "raman_active": true, "kinetic_energy": "Sn 78%, O 22%"}, {"frequency_cm-1": 202, "symmetry": "B1 (∥ c)", "relative_intensity": 0, "raman_active": true, "kinetic_energy": "Sn 90%"}, {"frequency_cm-1": 226, "symmetry": "B3 (∥ a)", "relative_intensity": 2, "raman_active": true, "kinetic_energy": "O 81%, Sn 19%"}, {"frequency_cm-1": 250, "symmetry": "B1 (∥ c)", "relative_intensity": 6, "raman_active": true, "kinetic_energy": "O 85%"}, {"frequency_cm-1": 273, "symmetry": "A", "relative_intensity": null, "raman_active": true, "kinetic_energy": "O 62%, Sn 38%"}, {"frequency_cm-1": 286, "symmetry": "B3 (∥ a)", "relative_intensity": 8, "raman_active": true, "kinetic_energy": "O 70%, Sn 30%"}, {"frequency_cm-1": 300, "symmetry": "B2 (∥ b)", "relative_intensity": 3, "raman_active": true, "kinetic_energy": "O 83%, Sn 17%"}, {"frequency_cm-1": 309, "symmetry": "B1 (∥ c)", "relative_intensity": 0, "raman_active": true, "kinetic_energy": "O 81%, Sn 19%"}, {"frequency_cm-1": 372, "symmetry": "B3 (∥ a)", "relative_intensity": 0, "raman_active": true, "kinetic_energy": "O 95%", "motion": "stretches Sn–O"}, {"frequency_cm-1": 376, "symmetry": "B1 (∥ c)", "relative_intensity": 38, "raman_active": true, "kinetic_energy": "O 93%", "motion": "stretches Sn–O"}, {"frequency_cm-1": 383, "symmetry": "B2 (∥ b)", "relative_intensity": 0, "raman_active": true, "kinetic_energy": "O 95%", "motion": "stretches Sn–O"}, {"frequency_cm-1": 386, "symmetry": "A", "relative_intensity": null, "raman_active": true, "kinetic_energy": "O 93%", "motion": "stretches Sn–O"}, {"frequency_cm-1": 389, "symmetry": "B1 (∥ c)", "relative_intensity": 75, "raman_active": true, "kinetic_energy": "O 92%", "motion": "stretches Sn–O"}, {"frequency_cm-1": 423, "symmetry": "A", "relative_intensity": null, "raman_active": true, "kinetic_energy": "O 93%", "motion": "stretches Sn–O"}, {"frequency_cm-1": 438, "symmetry": "B2 (∥ b)", "relative_intensity": 100, "raman_active": true, "kinetic_energy": "O 90%", "motion": "stretches Sn–O"}, {"frequency_cm-1": 456, "symmetry": "B3 (∥ a)", "relative_intensity": 81, "raman_active": true, "kinetic_energy": "O 93%", "motion": "stretches Sn–O"}, {"frequency_cm-1": 469, "symmetry": "A", "relative_intensity": null, "raman_active": true, "kinetic_energy": "O 94%", "motion": "stretches Sn–O"}, {"frequency_cm-1": 489, "symmetry": "B1 (∥ c)", "relative_intensity": 2, "raman_active": true, "kinetic_energy": "O 94%", "motion": "stretches Sn–O"}, {"frequency_cm-1": 492, "symmetry": "B2 (∥ b)", "relative_intensity": 37, "raman_active": true, "kinetic_energy": "O 93%", "motion": "stretches Sn–O"}, {"frequency_cm-1": 505, "symmetry": "B3 (∥ a)", "relative_intensity": 19, "raman_active": true, "kinetic_energy": "O 91%", "motion": "stretches Sn–O"}, {"frequency_cm-1": 540, "symmetry": "A", "relative_intensity": null, "raman_active": true, "kinetic_energy": "O 97%", "motion": "stretches Sn–O"}, {"frequency_cm-1": 569, "symmetry": "B2 (∥ b)", "relative_intensity": 1, "raman_active": true, "kinetic_energy": "O 97%", "motion": "stretches Sn–O"}, {"frequency_cm-1": 578, "symmetry": "B3 (∥ a)", "relative_intensity": 10, "raman_active": true, "kinetic_energy": "O 97%", "motion": "stretches Sn–O"}, {"frequency_cm-1": 594, "symmetry": "B1 (∥ c)", "relative_intensity": 0, "raman_active": true, "kinetic_energy": "O 97%", "motion": "stretches Sn–O"}]}, "structure": {"cell": {"a": 4.979, "b": 5.519, "c": 11.438}, "sites": [["Sn", "4a", 0.148, 0.0026, 0.4841], ["Sn", "4a", 0.2106, 0.6855, 0.7511], ["O", "4a", 0.0111, 0.0465, 0.3088], ["O", "4a", 0.1931, 0.6537, 0.9376]], "relaxed_in": "r²SCAN", "starting_structure": "a calculated one from the Alexandria database"}, "ground_state": {"method": "r²SCAN", "program": "dft", "energy_above_hull_meV_per_atom": 111, "magnetic_order": "none"}, "notes_on_the_results": {"notes": ["The second strongest line, at 456 cm⁻¹, is 81% as strong as the strongest, so a small error could make them change places.", "The Born charges, as means over directions and each element's atoms, are 2.82 for Sn and −2.82 for O. A line's dipole needn't follow from the mean Born charges, since their principal values run from 2.02 to 3.70 for Sn and from −4.65 to −1.03 for O.", "The remaining notes are on the crystal's structure and ground state.", "Another structure of this formula, a measured one (COD 1100021) in space group P4/nmm, lies 71 meV per atom below the crystal.", "At its size, the gap in r²SCAN is typically 20 to 40% too narrow, by our tests, and can be under half the real one."]}, "run_times": {"this_property": ["r²SCAN DFPT Γ-point phonons, permittivity and Born charges with their ground state (16 atoms, 80 k-points, 288-point k-mesh for the density and further k-points of its own for the field's response): 4.7 min on 16 vCPUs (Intel Xeon)."]}}